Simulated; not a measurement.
{"formula": "Fe4Rh4Ir5", "space_group": "I4/m", "property": "magnetic ground state among collinear orders", "method": {"name": "r²SCAN", "program": "dft", "known_error": "On metals of V to Ni other than oxides and halides in our tests, it told rightly whether a magnet has a net moment or is an antiferromagnet in 82 of 96, made strong magnets' net moments 14% too large on average, and gave moments to 13 of 22 that have no magnetic order. Its competing phases and elements may have used any of our builds. Put on one zero, their energies agreed within 0.13 meV per atom in nine of ten, but about one magnetic run in fifty ended in another state."}, "notes": ["The moments are spins alone, and a site's is that within a sphere whose radius is about 0.4 of its atom's shortest bond.", "A label such as Ir1 counts that element's sites, in the structure's order.", "The values with spin–orbit coupling rest on a further run, with no atom moved and the spins started along c. All the others leave it out.", "r²SCAN puts the magnetic metals Cr, Fe and Co too low in energy beside many of their compounds, so one that has been made can seem unstable, most of all where that element is among its competing phases.", "Plain r²SCAN's moments in the antiferromagnetic metals that we tested were about right where the measured ones are large, but 1 to 2 μB too high where those are about 2 μB or less. Plain r²SCAN also gives moments, small or large, to many metals that have no magnetic order."], "caution": "Some of these results are doubtful; see the notes after them.", "values": {"magnetic_order": "antiferromagnetic", "kind_of_order_is_decided_in_this_method": true, "net_moment_μB_per_formula_unit": 0.0, "site_moments_μB": {"Fe": [3.2, -3.2], "Rh": [0.09, -0.09, 0.03, -0.03], "Ir1": [0.17, -0.17], "Ir2": [0.05, -0.05, 0.0]}, "with_spin_orbit": {"sizes_of_spin_moments_μB": {"Fe": 3.19, "Ir": {"from": 0.01, "to": 0.16}}}, "without_it_on_the_same_k_points": {"sizes_of_spin_moments_μB": {"Fe": 3.2, "Ir": {"from": 0.0, "to": 0.18}}}, "list_of_orders": [{"order": "the ground state's order (spins opposed in half of the Fe–Fe pairs at 2.77 Å and none at 3.72 Å)", "energy_meV_per_magnetic_atom": -58}, {"order": "spins opposed in none of the Fe–Fe pairs at 2.77 Å and half at 3.72 Å", "energy_meV_per_magnetic_atom": -58}, {"order": "spins opposed in all of the Fe–Fe pairs at 2.77 Å and all at 3.72 Å", "energy_meV_per_magnetic_atom": -47}, {"order": "spins opposed in none of the Fe–Fe pairs at 2.77 Å and all at 3.72 Å", "energy_meV_per_magnetic_atom": -41}, {"order": "parallel spins", "energy_meV_per_magnetic_atom": 0}]}, "structure": {"cell": {"a": 9.627, "c": 3.797}, "sites": [["Fe", "8h", 0.1475, 0.2279, 0], ["Rh", "8h", 0.0844, 0.6143, 0], ["Ir", "2a", 0, 0, 0], ["Ir", "8h", 0.3062, 0.4531, 0]], "relaxed_in": "r²SCAN", "starting_structure": "a calculated one from the Alexandria database"}, "ground_state": {"method": "r²SCAN", "program": "dft", "energy_above_hull_meV_per_atom": 55}, "notes_on_the_results": {"notes": ["By their coarse meshes of k-points, the list's energies can be several meV off.", "Spins are opposed in half of the Fe–Fe pairs at 2.77 Å and in none at 3.70 Å. The spins form (101) layers 1.3 to 2.2 Å apart, two up and two down.", "This is the lowest state found from 12 collinear starts. The list's distances and energies, per Fe, are from rougher runs with fewer k-points, on the structure relaxed from parallel spins. With the two compared states relaxed and with the full k-points, this state lies 66 meV per Fe below parallel spins. The list leaves out further states, from −15.6 up."]}}